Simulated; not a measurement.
{"formula": "Na4Dy3PuS8", "space_group": "R-3m", "property": "refractive index and optical absorption", "method": {"name": "r²SCAN by independent particles, moved to HSE06's gap, without excitons, local fields, phonons or spin–orbit coupling", "program": "our DFT code", "known_error": "We have no test on magnets or with 4f electrons held in the core, and in our tests on 54 other crystals with direct gaps over 1.2 eV, it missed the refractive index measured below the gap by 3% on average."}, "notes": ["Spin–orbit coupling, which is left out, splits a partly filled f shell, and may change the gap and this spectrum markedly.", "The onsets share the error of HSE06's gap. We have no test on such magnets, and in our tests on four magnetic dioxides of actinides HSE06 missed the measured gap by 0.3 eV on average.", "Coordinates of k are in the reciprocal axes of the conventional cell.", "The remaining notes are on the crystal's structure and ground state.", "Dy is calculated as trivalent, with its 4f electrons held in the core, so their moment and levels are left out. Its PAW file is pslibrary's, regenerated with an added f projector that was set by agreement with VASP.", "A partly filled 5f shell has several states in r²SCAN, and a calculation can end in one that is up to 0.1 eV per atom above the lowest, with another gap and another ranking of the magnetic orders.", "r²SCAN puts the filled 5f levels of plutonium too high and the empty ones too low, so the real gap may be much wider than r²SCAN's.", "With spin–orbit coupling a gap in r²SCAN is usually too narrow, so it needn't be nearer the real one than the gap without.", "The ground state's values with spin–orbit coupling are our DFT code's without it, plus the changes that VASP finds in r²SCAN, since our DFT code can't add it with our PAW files that hold 4f electrons in the core.", "r²SCAN can choose the wrong magnetic order, or give one to a crystal that really has none."], "caution": "Some of these results are doubtful; see the notes after them.", "values": {"refractive_index_at_long_wavelengths": 2.17, "electronic_permittivity": 4.71, "refractive_index_at_589_nm": 2.27, "refractive_index_at_589_nm_by_polarisation": {"across c": 2.33, "along c": 2.14}, "birefringence_at_long_wavelengths": 0.147, "birefringence_at_589_nm": 0.198, "abbe_number": null, "onset_of_direct_absorption_at_1_per_μm_eV": 2.64, "onset_above_band_gap_eV": 0.3, "onset_of_direct_absorption_at_10_per_μm_eV": 4.13, "direct_absorption_at_589_nm_per_μm": 0, "efficiency_of_an_ideal_solar_cell_0.5_μm_thick_by_direct_absorption_percent": 9.7}, "structure": {"cell": {"a": 7.999, "c": 19.827}, "sites": [["Na", "3a", 0, 0, 0], ["Na", "9e", 0.5, 0, 0], ["Dy", "9d", 0.5, 0, 0.5], ["Pu", "3b", 0, 0, 0.5], ["S", "6c", 0, 0, 0.2427], ["S", "18h", 0.164, 0.836, 0.0903]], "relaxed_in": "r²SCAN", "starting_structure": "a calculated one from the Alexandria database"}, "ground_state": {"method": "r²SCAN", "program": "our DFT code", "energy_above_hull_meV_per_atom": 1, "magnetic_order_without_4f_moments": "ferromagnetic", "kind_of_order_is_decided_in_this_method": false}, "notes_on_the_results": {"notes": ["Every transition is moved up by 1.37 eV, which makes the least direct gap 2.34 eV, as in HSE06. That is also its band gap. The calculated cell is nearly 4 copies of a smaller one, whose bands it folds together, so the least direct gap here may be an indirect gap of that smaller cell.", "The transition across r²SCAN's least direct gap, at a point near k = (0.26, 0.37, 0.39) in this cell's folded zone, is forbidden or nearly so: its Kane energy 2|p|²/m is under 0.01 eV. No transition at that point up to 3.0 eV higher has a mean Kane energy of 1 eV.", "The polarisations' onsets lie close together: their spread, from where one reaches 1 per μm to where all do, is 0.04 eV.", "Up to 9 eV, the mean ε₂, smoothed by 0.1 eV, has peaks of 1.3 at 4.2 eV, 6.5 at 5.7 eV and 8.2 at 8.4 eV.", "The mean index rises by 0.1075 from 656 to 486 nm, for an Abbe number of 11.8, which doesn't count, since the crystal absorbs at or near those wavelengths.", "Sunlight (AM1.5G) offers 8.3 mA/cm² above the band gap of 2.34 eV, of which a film 500 nm thick on a mirror, with no reflection at its front, absorbs 5.2. With only the radiative loss of a perfect absorber with that gap, a film's efficiency would be 9.7%. That is as uncertain as the absorption near the edge.", "The shift exceeds the gap that it corrects, so the strength of the absorption near the edge is uncertain. Where that absorption is strong, the index is uncertain too, even at long wavelengths. In a magnet one shift for all transitions is crude, and those within an ion's own shell, which colour many such crystals, are missing. Its magnetic order, with its orbitals, has less symmetry than the given structure, and so adds to any difference between polarisations. Domains, or warmth, would average that part out. With Pu, spin–orbit coupling could lower the edge by anything from almost nothing to about 1.2 eV, and no value from this spectrum is corrected for that. If p, d or f levels of Pu form a band edge, spin–orbit coupling mixes them, which can brighten a weak or forbidden transition, though not one that parity forbids. The 4f electrons of Dy are held in the core, so every transition from or to them is missing, and the real crystal can absorb light below these onsets. r²SCAN misplaces the f levels of Pu, so the transitions from or to them are unreliable.", "The order of its spins splits polarisations that the given structure makes alike, so the spread of the onsets is unsure, and the birefringence may owe something to that order.", "The remaining notes are on the crystal's structure and ground state.", "The ground state's moments on plutonium are the spins alone, without the orbital moments that spin–orbit coupling brings. The real moments on plutonium, and their order, may be quite different, or they may vanish.", "The magnetic order is undecided, since the lowest states are too close to rank with confidence.", "The ground state's band edges weren't searched for again with spin–orbit coupling, so its gap with that may be too wide."]}, "run_times": {"this_property": ["Our DFT code, HSE06 single point with band energies, 2 runs (16 atoms, 3×3×3 k-mesh, bands at 10 k-points, spin-polarised): 11 to 14 min each on 16 vCPUs (Intel Xeon).", "Our DFT code, PBEsol+U single point, 2 runs (16 atoms, 2×2×2 k-mesh, spin-polarised): 6 to 12 s each on 4 vCPUs (AMD EPYC).", "Our DFT code, PBEsol+U search for the lowest filling of the orbitals (16 atoms, 2×2×2 k-mesh, spin-polarised, light settings): 24 s on 4 vCPUs (AMD EPYC).", "Our DFT code, r²SCAN single point with independent-particle optics, 2 runs (16 atoms, 120 k-points, spin-polarised): 61 s (1 k-point for the optics, 51 empty bands) and 8.1 min (96 empty bands, k·p interpolation between the k-points) on 16 vCPUs (Intel Xeon).", "Together these used 9.1 vCPU-hours."]}}